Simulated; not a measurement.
{"formula": "CsHoMgCl6", "space_group": "P312", "property": "refractive index and optical absorption", "method": {"name": "r²SCAN+rVV10 by independent particles, moved to HSE06's gap, without excitons, local fields, phonons or spin–orbit coupling", "program": "our DFT code", "known_error": "We have no test with 4f electrons held in the core, and in our tests on 54 other crystals with direct gaps over 1.2 eV, it missed the refractive index measured below the gap by 3% on average."}, "notes": ["The 4f electrons of Ho are held in the core, so every transition from or to them is missing, and the real crystal can absorb light below these onsets.", "The onsets rest on HSE06's gap, which is too narrow in such halides, and leave out excitons, which lower a real edge and so take back part of that error. In our tests on five, that gap lay from 1.5 eV under the measured edge of absorption to 0.3 above it.", "The remaining notes are on the crystal's structure and ground state.", "Ho is calculated as trivalent, with its 4f electrons held in the core, so their moment and levels are left out. Its PAW file is pslibrary's, regenerated with an added f projector that was set by agreement with VASP.", "The gap in r²SCAN+rVV10 is usually too narrow, but the 4f levels that are left out, above all Pr's and Tb's, can really lie inside a wide gap, and make the real one narrower still."], "values": {"refractive_index_at_long_wavelengths": 1.62, "electronic_permittivity": 2.62, "refractive_index_at_589_nm": 1.64, "birefringence_at_long_wavelengths": 0.004, "birefringence_at_589_nm": 0.005, "abbe_number": 45, "onset_of_direct_absorption_at_1_per_μm_eV": 6.84, "onset_above_band_gap_eV": 0.03, "onset_of_direct_absorption_at_10_per_μm_eV": 6.96, "direct_absorption_at_589_nm_per_μm": 0, "efficiency_of_an_ideal_solar_cell_0.5_μm_thick_by_direct_absorption_percent": 0.0}, "structure": {"cell": {"a": 6.662, "c": 7.664}, "sites": [["Cs", "1a", 0, 0, 0], ["Ho", "1d", "1/3", "2/3", 0.5], ["Mg", "1f", "2/3", "1/3", 0.5], ["Cl", "6l", 0.3792, 0.0126, 0.3083]], "relaxed_in": "r²SCAN+rVV10", "starting_structure": "a calculated one from the Alexandria database"}, "ground_state": {"method": "r²SCAN+rVV10", "program": "our DFT code", "energy_above_hull_meV_per_atom": 39, "magnetic_order_without_4f_moments": "none"}, "notes_on_the_results": {"notes": ["Every transition is moved up by 0.82 eV, which makes the least direct gap 6.83 eV, as in HSE06. That is also its band gap, to within 0.02 eV.", "The transition across r²SCAN+rVV10's least direct gap, at Γ, is allowed: its Kane energy 2|p|²/m is 1.47 eV, as a mean over polarisations (2.2 across c and 0.00 along c). That is summed over the 2 transitions within about 0.03 eV of the lowest.", "Some polarisation reaches 1 per μm at 6.83 eV, and at 6.93 eV all of them do, a spread of 0.11 eV. By axis, it is first reached at 6.83 eV across c and 6.93 eV along c.", "Up to 14 eV, the mean ε₂, smoothed by 0.1 eV, has peaks of 3.6 at 7.4 eV, 3.8 at 9.7 eV and 3.6 at 10.6 eV."]}, "run_times": {"this_property": ["Our DFT code, HSE06 single point with band energies (9 atoms, 3×3×3 k-mesh, bands at 4 k-points): 59 s on 16 vCPUs (Intel Xeon).", "Our DFT code, r²SCAN+rVV10 single point with independent-particle optics (9 atoms, 81 k-points, 97 bands, k·p interpolation between the k-points): 62 s on 4 vCPUs (Intel Xeon).", "Our DFT code, r²SCAN+rVV10 single point with independent-particle optics (9 atoms, 81 k-points, 1 k-point for the optics, 37 empty bands): 43 s on 4 vCPUs (Intel Xeon).", "Together these used 23 vCPU-minutes."]}}